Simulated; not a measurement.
{"formula": "Rh2VGe", "space_group": "I4/mmm", "property": "Bader charges", "method": {"name": "r²SCAN, with Bader's analysis of the density", "program": "our DFT code", "known_error": "In our tests on over 100 crystals, our DFT code's and VASP's mean charges of an element differed by 0.01 e in the median, and by about 0.3 e at most, in perchlorates, where our DFT code's match a calculation with all the electrons."}, "notes": ["Sites are numbered by element in the order of the structure's list, and are given only where an element's atoms differ by 0.05 e or more.", "A range is over the atoms of one site, which the magnetic order or its distortion makes unlike.", "A Bader charge is not an oxidation state: in a salt it's usually smaller, and in an alloy it also counts how the atoms share the space.", "Our own script averages the atoms' charges, and gives any maximum of the density on a bond between two like atoms of a non-metal or metalloid to those atoms.", "Electrons between the atoms, as in an electride, count as an atom's unless the density has a maximum there.", "The remaining notes are on the crystal's structure and ground state.", "r²SCAN can give a metal moments that are too large, or that the real one lacks, and can choose the wrong order."], "caution": "The crystal's structure or ground state is in some doubt; see the notes after the results.", "structure": {"cell": {"a": 3.917, "c": 7.125}, "sites": [["Rh", "4d", 0, 0.5, 0.25], ["V", "2a", 0, 0, 0], ["Ge", "2b", 0, 0, 0.5]], "relaxed_in": "r²SCAN", "starting_structure": "a calculated one from the Alexandria database"}, "values": {"mean_charges_e": {"Rh": -0.65, "V": 1.2, "Ge": 0.09}, "charges_of_unlike_sites_e": {"Ge": {"from": 0.05, "to": 0.14}}, "mean_basin_volumes_Å3": {"Rh": 15.9, "V": 9.4, "Ge": 13.4}}, "ground_state": {"method": "r²SCAN", "program": "our DFT code", "energy_above_hull_meV_per_atom": 0, "magnetic_order": "ferromagnetic", "kind_of_order_is_decided_in_this_method": false}, "notes_on_the_results": {"notes": ["The remaining notes are on the crystal's structure and ground state.", "The magnetic order is undecided, since an order that lay near or below parallel spins in rougher runs has no final run on this structure.", "A distortion to a lower symmetry shifts atoms by up to 0.10 Å, which is averaged out in the structure that is given."]}, "run_times": {"this_property": ["Our DFT code, r²SCAN single point with Bader charges (16 atoms, 1,440 k-points, spin-polarised): 3.0 min on 16 vCPUs (AMD EPYC)."]}}